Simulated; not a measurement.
{"material": "amorphous Ta₂O₅ on SiGe", "family": "amorphous insulators on silicon, germanium and other cubic channels", "design": {"channel": "SiGe", "host": "Ta", "guest": null, "share": 0.1, "nitrogen": 0}, "what": "one periodic stack of amorphous Ta₂O₅ and SiGe(001), with two interfaces", "formula": "Ta32Ge44O96Si44", "method": "A stack is periodic, with two abrupt interfaces on SiGe(001), and has no native oxide, interlayer, hydrogen or fixed charge. The insulator has just enough extra anions to take the electrons of the faces' cut bonds. The channel is an unstrained, ordered cell of eight atoms, and not a random alloy. The insulator was melted and quenched between the faces by the learned potential PET-MAD, with every mass set to 25 u, under restraints that keep the channel whole, its back bonds free of anions, the anions apart and the film unpolarised. Then r²SCAN relaxed it for up to about eight steps at one k-point, with the channel's inner planes held, and lined up the two sides by the potentials at their atoms. The insulator's edges are medians over 6 cells of the glass alone, which PET-MAD quenched and r²SCAN relaxed. They are from PBE0 with 1/ε∞ of exact exchange, in one snapshot of PET-MAD's zero-point and 300 K vibrations. The channel's edges are HSE06's at r²SCAN's lattice, with the valence edge raised as spin–orbit coupling raises r²SCAN's. The code is our DFT code, but for the channel's lattice and spin–orbit shift and the glass's ε∞, which are VASP's.", "check_against_measurements": {"summary": "This method failed its check, against internal photoemission from one group on 12 channels and photoemission from seven groups on silicon. Between channels, a change in the insulator's conduction edge over the channel's valence edge was 0.68 eV off (root mean square), where 0.5 was allowed and predicting no change gives 0.70. A change of insulator was 0.69 eV off for electrons, against 0.64, and 0.87 for holes, against 0.92. Without silica, both were about twice as far off as predicting no change. Against internal photoemission, the conduction edges of insulators other than silica lay 0.5 eV too low on silicon, on average, and 0.5 eV too high on germanium. Barriers for holes were 0.7 eV too high on average, and Al₂O₃'s and HfO₂'s on silicon 0.9 to 2.3 eV too high. Nine of the alloy channels weren't compared, SiGe among them. The channel's gap, which the barrier for electrons subtracts, is unchecked, as are the density, the permittivity and the bonds.", "properties": {}}, "caveats": ["The potential feels no long-range field, and it sets where the ions near the interface end up, and so the interface's dipole. Melting eight pairs again in r²SCAN moved their mean barriers by up to 0.7 eV, and the standard errors leave that out.", "A stack has a gap if r²SCAN gives it over 0.3 eV at its one k-point. The others are averaged in, and the mean is unsound if they are the majority.", "By our own rule, a cell is partly crystallised if its cations' strongest Bragg peak is over half a perfect crystal's. Glassy ones have 0.15 to 0.4 of it, and some lie between.", "The hybrid's gaps of these glasses can miss those of real films by about 2 eV either way. Silica's is 9.9 eV against a measured 8.9 (Afanas'ev and Stesmans, 2000)."], "this_stack": {"electron_barrier_ev": 0.844, "hole_barrier_ev": 3.955, "r2scan_gap_at_one_k_point_ev": 0.021}, "mean_of_all_stacks": {"electron_barrier_ev": 0.824, "hole_barrier_ev": 3.975, "percent_with_a_gap": 80.0}, "partly_crystallised": false, "strongest_bragg_peak_of_the_cations": 0.247, "mean_atom_of_the_channel_faces": {"bonds_to_insulator_anions": 2.125, "bonds_to_insulator_cations": 0.0, "bonds_along_the_face": 0.0, "share_with_under_four_bonds": 0.0}, "largest_force_left_ev_angstrom": 0.114, "quench_ps": 13.8, "structure_from_learned_potential": {"lattice_angstrom": [[11.106, 0.0, 0.0], [0.0, 11.106, 0.0], [0.0, 0.0, 31.605]], "sites_fractional": [["Si", 0.9751, 0.9796, 0.4392], ["Ge", 0.2848, 0.2752, 0.4367], ["Si", 0.9826, 0.545, 0.4525], ["Ge", 0.2153, 0.7236, 0.4451], ["Si", 0.5148, 0.0102, 0.4439], ["Ge", 0.7155, 0.2175, 0.4339], ["Si", 0.4982, 0.4655, 0.4418], ["Ge", 0.7653, 0.7868, 0.4324], ["Si", 0.1224, 0.3678, 0.3977], ["Ge", 0.3842, 0.1179, 0.3973], ["Si", 0.1174, 0.8715, 0.3982], ["Ge", 0.3817, 0.6194, 0.403], ["Si", 0.6132, 0.3649, 0.3913], ["Ge", 0.8776, 0.1202, 0.3951], ["Si", 0.6111, 0.8841, 0.394], ["Ge", 0.8754, 0.6296, 0.3955], ["Si", 0.0025, 0.2472, 0.3521], ["Ge", 0.2449, 0.9984, 0.3541], ["Si", 0.0027, 0.7498, 0.3514], ["Ge", 0.2465, 0.503, 0.3545], ["Si", 0.4962, 0.2422, 0.3493], ["Ge", 0.745, 0.0009, 0.3505], ["Si", 0.4976, 0.746, 0.3536], ["Ge", 0.7452, 0.4986, 0.3526], ["Si", 0.1223, 0.125, 0.3075], ["Ge", 0.3778, 0.375, 0.3075], ["Si", 0.1223, 0.625, 0.3075], ["Ge", 0.3778, 0.875, 0.3075], ["Si", 0.6223, 0.125, 0.3075], ["Ge", 0.8778, 0.375, 0.3075], ["Si", 0.6223, 0.625, 0.3075], ["Ge", 0.8778, 0.875, 0.3075], ["Si", 0.0027, 0.0, 0.2636], ["Ge", 0.2472, 0.25, 0.2636], ["Si", 0.0027, 0.5, 0.2636], ["Ge", 0.2472, 0.75, 0.2636], ["Si", 0.5027, 0.0, 0.2636], ["Ge", 0.7472, 0.25, 0.2636], ["Si", 0.5027, 0.5, 0.2636], ["Ge", 0.7472, 0.75, 0.2636], ["Si", 0.1223, 0.375, 0.2196], ["Ge", 0.3778, 0.125, 0.2196], ["Si", 0.1223, 0.875, 0.2196], ["Ge", 0.3778, 0.625, 0.2196], ["Si", 0.6223, 0.375, 0.2196], ["Ge", 0.8778, 0.125, 0.2196], ["Si", 0.6223, 0.875, 0.2196], ["Ge", 0.8778, 0.625, 0.2196], ["Si", 0.0027, 0.25, 0.1757], ["Ge", 0.2472, 0.0, 0.1757], ["Si", 0.0027, 0.75, 0.1757], ["Ge", 0.2472, 0.5, 0.1757], ["Si", 0.5027, 0.25, 0.1757], ["Ge", 0.7472, 0.0, 0.1757], ["Si", 0.5027, 0.75, 0.1757], ["Ge", 0.7472, 0.5, 0.1757], ["Si", 0.1223, 0.125, 0.1318], ["Ge", 0.3778, 0.375, 0.1318], ["Si", 0.1223, 0.625, 0.1318], ["Ge", 0.3778, 0.875, 0.1318], ["Si", 0.6223, 0.125, 0.1318], ["Ge", 0.8778, 0.375, 0.1318], ["Si", 0.6223, 0.625, 0.1318], ["Ge", 0.8778, 0.875, 0.1318], ["Si", 0.9978, 0.0039, 0.0877], ["Ge", 0.2437, 0.2529, 0.0872], ["Si", 0.0005, 0.4957, 0.0852], ["Ge", 0.2491, 0.7516, 0.0894], ["Si", 0.504, 0.9949, 0.0873], ["Ge", 0.7505, 0.2484, 0.0888], ["Si", 0.5028, 0.5004, 0.089], ["Ge", 0.75, 0.7476, 0.0857], ["Si", 0.1182, 0.3697, 0.0391], ["Ge", 0.3739, 0.1223, 0.0468], ["Si", 0.1198, 0.8719, 0.047], ["Ge", 0.3852, 0.6321, 0.0474], ["Si", 0.6268, 0.3792, 0.0467], ["Ge", 0.8977, 0.1512, 0.0433], ["Si", 0.6232, 0.8712, 0.0412], ["Ge", 0.8791, 0.6206, 0.0397], ["Si", 0.081, 0.2466, 0.9775], ["Ge", 0.2289, 0.0105, 0.0025], ["Si", 0.0286, 0.7315, 0.0017], ["Ge", 0.2383, 0.5279, 0.0054], ["Si", 0.5191, 0.2348, 0.01], ["Ge", 0.7397, 0.0335, 0.0074], ["Si", 0.5196, 0.7227, 0.9986], ["Ge", 0.7303, 0.5091, 0.9947], ["Ta", 0.7274, 0.55, 0.6977], ["O", 0.7395, 0.3559, 0.8564], ["O", 0.2431, 0.4301, 0.875], ["Ta", 0.661, 0.7532, 0.8707], ["O", 0.4369, 0.3212, 0.6989], ["O", 0.6456, 0.6198, 0.7409], ["O", 0.3834, 0.7767, 0.7983], ["O", 0.4534, 0.9993, 0.5646], ["O", 0.1457, 0.8244, 0.7979], ["O", 0.1521, 0.5332, 0.7131], ["O", 0.6125, 0.6191, 0.9822], ["O", 0.5865, 0.1532, 0.8597], ["O", 0.757, 0.7491, 0.9246], ["Ta", 0.3291, 0.3559, 0.9199], ["O", 0.953, 0.2661, 0.9544], ["Ta", 0.7903, 0.8863, 0.7943], ["O", 0.3228, 0.8805, 0.6778], ["O", 0.4818, 0.7468, 0.5395], ["O", 0.6196, 0.4307, 0.6796], ["Ta", 0.4962, 0.677, 0.7723], ["Ta", 0.0797, 0.0799, 0.7112], ["O", 0.6122, 0.1308, 0.9911], ["O", 0.5271, 0.5389, 0.81], ["O", 0.0938, 0.6241, 0.8575], ["O", 0.7031, 0.6943, 0.6636], ["O", 0.7057, 0.218, 0.924], ["O", 0.445, 0.9453, 0.483], ["O", 0.7598, 0.8987, 0.8654], ["O", 0.2914, 0.2149, 0.585], ["O", 0.778, 0.4402, 0.9466], ["O", 0.4686, 0.2788, 0.9635], ["O", 0.2873, 0.801, 0.5875], ["O", 0.8212, 0.5098, 0.6416], ["Ta", 0.6062, 0.4545, 0.8546], ["O", 0.2497, 0.117, 0.708], ["O", 0.0936, 0.6297, 0.4665], ["O", 0.7679, 0.262, 0.6544], ["O", 0.4332, 0.7823, 0.9625], ["O", 0.52, 0.8353, 0.6387], ["Ta", 0.3581, 0.8746, 0.5322], ["O", 0.064, 0.2037, 0.5636], ["O", 0.2633, 0.7843, 0.4947], ["O", 0.0134, 0.3685, 0.6174], ["O", 0.5211, 0.9987, 0.9281], ["O", 0.6614, 0.9698, 0.6751], ["O", 0.1044, 0.1062, 0.989], ["O", 0.4944, 0.4079, 0.8936], ["Ta", 0.4901, 0.9293, 0.6898], ["O", 0.0257, 0.052, 0.4816], ["O", 0.2806, 0.9649, 0.9514], ["Ta", 0.0901, 0.4448, 0.8486], ["O", 0.3843, 0.2008, 0.8982], ["Ta", 0.7415, 0.4431, 0.5099], ["O", 0.4293, 0.9752, 0.8523], ["O", 0.3604, 0.0388, 0.7801], ["O", 0.2387, 0.3652, 0.654], ["O", 0.5226, 0.251, 0.5371], ["O", 0.2705, 0.3455, 0.7466], ["Ta", 0.1508, 0.2615, 0.6182], ["O", 0.6194, 0.1056, 0.4583], ["O", 0.3882, 0.382, 0.4592], ["O", 0.6995, 0.7471, 0.4833], ["O", 0.5077, 0.7708, 0.8871], ["Ta", 0.8619, 0.8768, 0.922], ["O", 0.5992, 0.4937, 0.4795], ["O", 0.7101, 0.8395, 0.5771], ["Ta", 0.0148, 0.1344, 0.8265], ["O", 0.6795, 0.2229, 0.7301], ["O", 0.0928, 0.1395, 0.6503], ["Ta", 0.3072, 0.4667, 0.7008], ["O", 0.691, 0.577, 0.5523], ["Ta", 0.0026, 0.4837, 0.7342], ["Ta", 0.8413, 0.3108, 0.9102], ["O", 0.9679, 0.4237, 0.8853], ["O", 0.8749, 0.8851, 0.4565], ["O", 0.1322, 0.6393, 0.9847], ["O", 0.1583, 0.0365, 0.8385], ["O", 0.9147, 0.9879, 0.8086], ["O", 0.032, 0.4143, 0.4368], ["O", 0.3224, 0.4834, 0.96], ["Ta", 0.543, 0.1627, 0.9196], ["O", 0.0997, 0.7434, 0.658], ["O", 0.8881, 0.7431, 0.816], ["O", 0.7943, 0.9971, 0.9545], ["O", 0.8819, 0.5217, 0.4908], ["O", 0.9256, 0.1767, 0.875], ["O", 0.9644, 0.81, 0.9644], ["Ta", 0.1349, 0.1213, 0.5195], ["O", 0.7811, 0.3625, 0.5626], ["O", 0.0849, 0.1206, 0.7665], ["O", 0.8222, 0.4324, 0.732], ["O", 0.2668, 0.8397, 0.8753], ["Ta", 0.3619, 0.2023, 0.7403], ["O", 0.7608, 0.3016, 0.48], ["Ta", 0.2627, 0.7557, 0.6432], ["O", 0.099, 0.286, 0.8279], ["Ta", 0.4546, 0.1647, 0.5765], ["O", 0.5468, 0.1923, 0.6264], ["O", 0.2249, 0.9941, 0.5378], ["O", 0.8725, 0.8584, 0.6495], ["Ta", 0.9573, 0.7963, 0.6937], ["O", 0.5185, 0.8252, 0.7325], ["O", 0.0091, 0.3225, 0.7165], ["Ta", 0.6455, 0.7291, 0.5373], ["Ta", 0.8457, 0.3666, 0.6171], ["O", 0.654, 0.0007, 0.7886], ["O", 0.4865, 0.1034, 0.7044], ["O", 0.8437, 0.8458, 0.739], ["Ta", 0.3915, 0.8858, 0.9159], ["O", 0.0706, 0.9121, 0.7128], ["O", 0.9063, 0.107, 0.7077], ["O", 0.0002, 0.8723, 0.8844], ["O", 0.1907, 0.2866, 0.9459], ["Ta", 0.5205, 0.0784, 0.8133], ["Ta", 0.0384, 0.7699, 0.8393], ["Ta", 0.5932, 0.2569, 0.68], ["O", 0.3999, 0.5743, 0.7365], ["Ta", 0.2791, 0.9211, 0.8209], ["O", 0.0269, 0.4942, 0.7912], ["Ta", 0.6942, 0.8419, 0.6379], ["Ta", 0.8496, 0.2455, 0.7349], ["O", 0.6452, 0.7651, 0.8095], ["O", 0.4802, 0.2265, 0.7862], ["O", 0.2265, 0.223, 0.4872], ["O", 0.9181, 0.6277, 0.7096], ["O", 0.3235, 0.6042, 0.6574], ["O", 0.8823, 0.2207, 0.7898], ["O", 0.689, 0.5855, 0.8746]]}, "structure_after_r2scan": {"lattice_angstrom": [[11.106, 0.0, 0.0], [0.0, 11.106, 0.0], [0.0, 0.0, 31.605]], "sites_fractional": [["Si", 0.9735, 0.9826, 0.4385], ["Ge", 0.2827, 0.2779, 0.4323], ["Si", 0.9725, 0.5443, 0.4552], ["Ge", 0.2087, 0.7213, 0.448], ["Si", 0.517, 0.0149, 0.439], ["Ge", 0.7169, 0.2201, 0.4306], ["Si", 0.4955, 0.466, 0.4385], ["Ge", 0.7654, 0.7863, 0.431], ["Si", 0.1195, 0.3736, 0.397], ["Ge", 0.3823, 0.1201, 0.3942], ["Si", 0.1176, 0.872, 0.3997], ["Ge", 0.3796, 0.6238, 0.4039], ["Si", 0.6136, 0.367, 0.3893], ["Ge", 0.8796, 0.1228, 0.3939], ["Si", 0.6129, 0.8827, 0.3924], ["Ge", 0.876, 0.6292, 0.3957], ["Si", 0.0033, 0.2496, 0.3513], ["Ge", 0.2428, 0.9963, 0.3532], ["Si", 0.0035, 0.7504, 0.3515], ["Ge", 0.2469, 0.5047, 0.3543], ["Si", 0.4972, 0.2433, 0.3476], ["Ge", 0.7466, 0.0012, 0.3496], ["Si", 0.4969, 0.7452, 0.3528], ["Ge", 0.7468, 0.5001, 0.3518], ["Si", 0.1223, 0.125, 0.3075], ["Ge", 0.3778, 0.375, 0.3075], ["Si", 0.1223, 0.625, 0.3075], ["Ge", 0.3778, 0.875, 0.3075], ["Si", 0.6223, 0.125, 0.3075], ["Ge", 0.8778, 0.375, 0.3075], ["Si", 0.6223, 0.625, 0.3075], ["Ge", 0.8778, 0.875, 0.3075], ["Si", 0.0027, 0.0, 0.2636], ["Ge", 0.2472, 0.25, 0.2636], ["Si", 0.0027, 0.5, 0.2636], ["Ge", 0.2472, 0.75, 0.2636], ["Si", 0.5027, 0.0, 0.2636], ["Ge", 0.7472, 0.25, 0.2636], ["Si", 0.5027, 0.5, 0.2636], ["Ge", 0.7472, 0.75, 0.2636], ["Si", 0.1223, 0.375, 0.2196], ["Ge", 0.3778, 0.125, 0.2196], ["Si", 0.1223, 0.875, 0.2196], ["Ge", 0.3778, 0.625, 0.2196], ["Si", 0.6223, 0.375, 0.2196], ["Ge", 0.8778, 0.125, 0.2196], ["Si", 0.6223, 0.875, 0.2196], ["Ge", 0.8778, 0.625, 0.2196], ["Si", 0.0027, 0.25, 0.1757], ["Ge", 0.2472, 0.0, 0.1757], ["Si", 0.0027, 0.75, 0.1757], ["Ge", 0.2472, 0.5, 0.1757], ["Si", 0.5027, 0.25, 0.1757], ["Ge", 0.7472, 0.0, 0.1757], ["Si", 0.5027, 0.75, 0.1757], ["Ge", 0.7472, 0.5, 0.1757], ["Si", 0.1223, 0.125, 0.1318], ["Ge", 0.3778, 0.375, 0.1318], ["Si", 0.1223, 0.625, 0.1318], ["Ge", 0.3778, 0.875, 0.1318], ["Si", 0.6223, 0.125, 0.1318], ["Ge", 0.8778, 0.375, 0.1318], ["Si", 0.6223, 0.625, 0.1318], ["Ge", 0.8778, 0.875, 0.1318], ["Si", 0.9968, 0.0061, 0.0873], ["Ge", 0.2459, 0.251, 0.0873], ["Si", 0.0015, 0.4939, 0.0849], ["Ge", 0.2494, 0.7532, 0.0895], ["Si", 0.5045, 0.9945, 0.0868], ["Ge", 0.7514, 0.2476, 0.0892], ["Si", 0.5028, 0.5018, 0.089], ["Ge", 0.7496, 0.7484, 0.0859], ["Si", 0.1239, 0.3686, 0.0388], ["Ge", 0.3766, 0.1225, 0.0451], ["Si", 0.1218, 0.8753, 0.0466], ["Ge", 0.3896, 0.6384, 0.0471], ["Si", 0.6304, 0.3815, 0.047], ["Ge", 0.9042, 0.1599, 0.0423], ["Si", 0.6269, 0.8736, 0.0398], ["Ge", 0.881, 0.6226, 0.0404], ["Si", 0.0995, 0.252, 0.9755], ["Ge", 0.2319, 0.0103, 0.0006], ["Si", 0.0329, 0.7305, 0.0028], ["Ge", 0.2436, 0.5298, 0.0073], ["Si", 0.5244, 0.2377, 0.0106], ["Ge", 0.7479, 0.038, 0.0093], ["Si", 0.5249, 0.7253, 0.9973], ["Ge", 0.7345, 0.5121, 0.9954], ["Ta", 0.7639, 0.5683, 0.6953], ["O", 0.743, 0.3633, 0.8579], ["O", 0.257, 0.4439, 0.8768], ["Ta", 0.6772, 0.7641, 0.8717], ["O", 0.4751, 0.3418, 0.6974], ["O", 0.6805, 0.6345, 0.7391], ["O", 0.4137, 0.7981, 0.7942], ["O", 0.4737, 0.0446, 0.5545], ["O", 0.1716, 0.8354, 0.7965], ["O", 0.1911, 0.5481, 0.7132], ["O", 0.6161, 0.6195, 0.9816], ["O", 0.6199, 0.1359, 0.8643], ["O", 0.7539, 0.7704, 0.9274], ["Ta", 0.3483, 0.3693, 0.9201], ["O", 0.9742, 0.2827, 0.9517], ["Ta", 0.8238, 0.8947, 0.7958], ["O", 0.3607, 0.9058, 0.6772], ["O", 0.5026, 0.7734, 0.5387], ["O", 0.6559, 0.4491, 0.6768], ["Ta", 0.5329, 0.6969, 0.7707], ["Ta", 0.1131, 0.1087, 0.7109], ["O", 0.6172, 0.1333, 0.9903], ["O", 0.5511, 0.5578, 0.8089], ["O", 0.1137, 0.6409, 0.863], ["O", 0.7365, 0.7133, 0.6624], ["O", 0.7225, 0.2287, 0.9267], ["O", 0.4455, 0.9507, 0.4778], ["O", 0.7839, 0.9044, 0.8658], ["O", 0.3368, 0.2569, 0.5802], ["O", 0.7898, 0.4512, 0.9465], ["O", 0.4793, 0.2844, 0.9636], ["O", 0.3151, 0.8276, 0.5868], ["O", 0.8536, 0.5266, 0.6383], ["Ta", 0.6194, 0.4732, 0.8554], ["O", 0.2842, 0.1459, 0.7111], ["O", 0.0825, 0.6332, 0.4703], ["O", 0.7982, 0.2784, 0.6493], ["O", 0.4413, 0.7795, 0.959], ["O", 0.5542, 0.853, 0.6371], ["Ta", 0.3702, 0.8878, 0.5291], ["O", 0.0974, 0.2138, 0.5637], ["O", 0.2726, 0.7871, 0.4966], ["O", 0.0543, 0.3877, 0.6157], ["O", 0.5235, 0.0011, 0.9292], ["O", 0.6951, 0.9938, 0.6699], ["O", 0.1121, 0.1084, 0.9845], ["O", 0.5037, 0.4462, 0.8953], ["Ta", 0.5284, 0.9505, 0.6884], ["O", 0.0204, 0.0529, 0.4819], ["O", 0.2852, 0.9616, 0.9493], ["Ta", 0.1052, 0.4637, 0.8493], ["O", 0.4221, 0.2232, 0.894], ["Ta", 0.7219, 0.4231, 0.5119], ["O", 0.4405, 0.9844, 0.8529], ["O", 0.3898, 0.0533, 0.7792], ["O", 0.2786, 0.3861, 0.6526], ["O", 0.5887, 0.3104, 0.5379], ["O", 0.3186, 0.3697, 0.7477], ["Ta", 0.1917, 0.2844, 0.6157], ["O", 0.6183, 0.1105, 0.4555], ["O", 0.3883, 0.3793, 0.4564], ["O", 0.7083, 0.743, 0.4823], ["O", 0.5187, 0.778, 0.8832], ["Ta", 0.8741, 0.8881, 0.9239], ["O", 0.5953, 0.4914, 0.4758], ["O", 0.7437, 0.8347, 0.575], ["Ta", 0.0368, 0.1518, 0.8268], ["O", 0.7151, 0.246, 0.7268], ["O", 0.1426, 0.161, 0.6488], ["Ta", 0.347, 0.4878, 0.6989], ["O", 0.6799, 0.5708, 0.5506], ["Ta", 0.0397, 0.5049, 0.7338], ["Ta", 0.8556, 0.324, 0.9099], ["O", 0.9724, 0.4402, 0.8815], ["O", 0.8706, 0.8897, 0.4543], ["O", 0.1349, 0.6371, 0.9854], ["O", 0.1777, 0.0479, 0.836], ["O", 0.9322, 0.0144, 0.8084], ["O", 0.0333, 0.4198, 0.4364], ["O", 0.3317, 0.4888, 0.9618], ["Ta", 0.5635, 0.1645, 0.9224], ["O", 0.1373, 0.7691, 0.659], ["O", 0.9335, 0.771, 0.8196], ["O", 0.8093, 0.0103, 0.9557], ["O", 0.866, 0.513, 0.4893], ["O", 0.9412, 0.1938, 0.8741], ["O", 0.9687, 0.8052, 0.9645], ["Ta", 0.1381, 0.1255, 0.5167], ["O", 0.8203, 0.3737, 0.561], ["O", 0.109, 0.1417, 0.7668], ["O", 0.8593, 0.4519, 0.7293], ["O", 0.2717, 0.8467, 0.871], ["Ta", 0.4043, 0.2254, 0.7408], ["O", 0.7654, 0.2948, 0.4777], ["Ta", 0.2987, 0.78, 0.6431], ["O", 0.1197, 0.3033, 0.8301], ["Ta", 0.4946, 0.2035, 0.5696], ["O", 0.5705, 0.2081, 0.6223], ["O", 0.238, 0.0059, 0.5344], ["O", 0.9063, 0.8781, 0.6488], ["Ta", 0.9919, 0.8191, 0.6934], ["O", 0.559, 0.8438, 0.7303], ["O", 0.0468, 0.3413, 0.7159], ["Ta", 0.6618, 0.729, 0.5371], ["Ta", 0.8846, 0.3831, 0.6145], ["O", 0.6784, 0.0063, 0.7902], ["O", 0.5232, 0.1256, 0.7031], ["O", 0.8775, 0.8619, 0.74], ["Ta", 0.3994, 0.8881, 0.9139], ["O", 0.1018, 0.9417, 0.7115], ["O", 0.9402, 0.1329, 0.704], ["O", 0.0182, 0.8956, 0.8889], ["O", 0.2136, 0.2856, 0.9442], ["Ta", 0.5487, 0.0843, 0.8155], ["Ta", 0.0839, 0.7952, 0.8465], ["Ta", 0.6283, 0.2748, 0.6764], ["O", 0.4394, 0.5983, 0.7338], ["Ta", 0.3037, 0.9359, 0.8157], ["O", 0.0616, 0.5169, 0.7914], ["Ta", 0.7295, 0.8585, 0.6351], ["Ta", 0.8844, 0.2681, 0.7339], ["O", 0.677, 0.7736, 0.809], ["O", 0.5177, 0.2357, 0.7892], ["O", 0.2289, 0.221, 0.4827], ["O", 0.9559, 0.6472, 0.7079], ["O", 0.3567, 0.6269, 0.6563], ["O", 0.91, 0.2445, 0.7892], ["O", 0.7161, 0.5991, 0.873]]}, "definitions": "The barrier for holes is the channel's valence edge less the insulator's, and that for electrons is the insulator's conduction edge less the channel's. By our own rule, the glass's valence edge passes over one filled level for every 20 anions, which in oxides usually puts it 0.2 to 0.7 eV under the highest, and with nitrogen can put it further. Its conduction edge passes over up to as many empty levels that are spread over fewer than ten atoms.", "run_times": ["r²SCAN and HSE06 on the channel's crystal in our DFT code (8 atoms): 40 s on 16 vCPUs (AMD EPYC).", "melt, quench and vibrations of the glass with PET-MAD, 6 runs (98 atoms): 900 to 1,981 s each on 4 vCPUs (AMD EPYC, Intel Xeon).", "r²SCAN relaxation of the glass in our DFT code, 6 runs (98 atoms): 135 to 507 s each on 16 vCPUs (AMD EPYC, Intel Xeon).", "levels of the glass in our DFT code, once with HSE06 and twice with dielectric-dependent PBE0, 6 runs (98 atoms): 205 to 414 s each on 16 vCPUs (AMD EPYC).", "melt and quench of the insulator on the channel with PET-MAD, 10 runs (216 atoms): 1,024 to 3,684 s each on 16 vCPUs (AMD EPYC).", "r²SCAN relaxation of the stack in our DFT code, 10 runs (216 atoms): 202 to 468 s each on 16 vCPUs (AMD EPYC, Intel Xeon)."]}